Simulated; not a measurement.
{"formula": "Ti2Ga0.5Sn0.5C", "space_group": "P6_3/mmc", "property": "random alloy", "of": {"alloy": "Ti2Ga1-xSnxC", "x": 0.5}, "method": {"name": "r²SCAN on a special quasirandom cell of 64 atoms, at 0 K and without the entropy of mixing", "program": "The DFT code, and icet 4.0 for the arrangement", "known_error": "We have no test on such alloys, and in our tests on eight alloys of two metals, the mixing energy missed the measured or fitted one by 17 meV per atom on average, and by 48 in Cu–Au."}, "notes": ["Neither end member was found to have moments, and the cell was calculated without spin.", "The distances are means over each shared site's 12 nearest atoms.", "Our list of phases has no other structure of this formula, so none was compared.", "r²SCAN puts grey tin, the reference for Sn, about 0.1 eV per atom too far below white tin, the metal (against the real difference in Mehl et al., arXiv:2010.07168). So a metal's formation energy can be about 0.1 eV too high for each Sn atom, as our fit to measured intermetallics also finds, with a wide scatter. That changes its energy above the hull only where elemental Sn is a competing phase."], "structure": {"cell": {"a": 3.11, "c": 13.587}, "sites": [["Ti", "4f", "1/3", "2/3", 0.583], [{"Ga": 0.5, "Sn": 0.5}, "2c", "1/3", "2/3", 0.25], ["C", "2a", 0, 0, 0]], "relaxed_in": "r²SCAN", "starting_structure": "one between the relaxed Ti2GaC and Ti2SnC, both begun in the structure of Ti2GaC, which is a calculated one from the Materials Project"}, "values": {"mixing_energy_meV_per_atom": -22.3, "interaction_parameter_eV_per_shared_site": -0.358, "formation_energy_eV_per_atom": -0.849, "density_g_per_cm3": 5.9, "volume_Å3_per_atom": 14.22, "volume_above_vegards_law_percent": -0.1, "mean_nearest_neighbour_distances_Å": {"Ti–Ga": 2.88, "Ti–Sn": 2.91, "Ga–Ga": 3.04, "Ga–Sn": 3.11, "Sn–Sn": 3.19}}, "ground_state": {"method": "r²SCAN", "program": "dft", "energy_above_hull_meV_per_atom": 0}, "notes_on_the_results": {"notes": ["The mixing energy takes the end members on the cell's own k-points, and would be −21.9 meV per atom with them on their usual meshes. In our tests on small cells of metals, the k-points left errors of up to 4 meV per atom in the mixing energy.", "The structure is the supercell's average, in Ti2GaC's symmetry, and the atoms lie up to 0.11 Å from its sites. A learned potential took the relaxation's first steps, and DFT finished it.", "The formation energy is relative to ω-Ti (lower in r²SCAN than its usual form), grey Sn, α-Ga and graphite."]}, "run_times": {"this_property": ["r²SCAN single point, 12 runs (8 atoms): from 5 s (432 k-points, light settings) to 44 s (960 k-points) on 4 vCPUs, summing to 2.8 min.", "r²SCAN single point (64 atoms, 120 k-points): 4.6 min on 16 vCPUs (AMD EPYC).", "r²SCAN relaxation, 2 runs (8 atoms, 432 k-points, 6 steps): 12 to 17 s each on 4 vCPUs.", "r²SCAN relaxation, 2 runs: 10 s (8 atoms, 1,024 k-points, 5 steps) and 3.5 min (64 atoms, 60 k-points, 4 steps) on 16 vCPUs (AMD EPYC).", "r²SCAN single point with band energies, 2 runs (8 atoms, bands at 164 k-points): 13 s (507 k-points) and 15 s (441 k-points) on 4 vCPUs.", "The learned potential PET-MAD, first guess at the structure, which DFT may not use (8 atoms): 10 s on 4 vCPUs (Intel Xeon).", "The learned potential PET-MAD, relaxations of the shaken end members, with the choice of their supercell (64 atoms): 29 s on 4 vCPUs (AMD EPYC).", "icet and the learned potential PET-MAD, search for a special quasirandom structure, and its relaxation to start DFT from (64 atoms): 37 s on 4 vCPUs (AMD EPYC).", "Together these used 2.5 vCPU-hours.", "Its runs, timed or not, include those on its pure end members."]}}